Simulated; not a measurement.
{"formula": "KCd2P3O10", "space_group": "P2_1/m", "property": "effective masses", "method": {"name": "r²SCAN without spin–orbit coupling or phonons, as the bare bands' conductivity masses, averaged over each edge's carriers at 300 K", "program": "The DFT code and BoltzTraP2 26.3.1", "known_error": "We have no test on bands as narrow as its holes', whose masses depend strongly on the functional, and whose real carriers often hop as small polarons, while in our tests the electrons' masses of 12 semiconductors were 8% off HSE06's."}, "notes": ["A carrier's mass is the harmonic mean over directions.", "The distance to the next band is the least at one k-point, among the states within 0.1 eV of the edge.", "Values are capped at 50 mₑ. A heavier mass is only rough, and the interpolation's noise can make it far too light.", "The remaining notes are on the crystal's structure and ground state.", "The gap in r²SCAN is typically 20 to 30% too narrow, by our tests."], "structure": {"cell": {"a": 5.366, "b": 12.057, "c": 6.762, "beta": 106.84}, "sites": [["K", "2e", 0.2476, 0.25, 0.0184], ["Cd", "4f", 0.3461, 0.5967, 0.31], ["P", "2e", 0.0717, 0.25, 0.4949], ["P", "4f", 0.2065, 0.565, 0.7832], ["O", "2e", 0.3535, 0.25, 0.6209], ["O", "2e", 0.8718, 0.25, 0.6112], ["O", "4f", 0.0348, 0.1458, 0.3471], ["O", "4f", 0.0744, 0.0429, 0.7997], ["O", "4f", 0.3278, 0.6257, 0.9828], ["O", "4f", 0.3964, 0.5572, 0.6519]], "relaxed_in": "r²SCAN", "starting_structure": "a calculated one from the Open Quantum Materials Database"}, "values": {"electron_mass_mₑ": 0.49, "electron_masses_by_direction_mₑ": {"at 20° from c": 0.44, "at 20° from the normal to the bc plane": 0.5, "along b": 0.54}, "electron_density_of_states_mass_mₑ": 0.49, "effective_density_of_conduction_states_at_300_K_per_cm3": 8.5e+18, "conduction_bottom_at": "Γ", "distance_to_the_next_conduction_band_eV": 0.8, "hole_mass_mₑ": 8.9, "hole_masses_by_direction_mₑ": {"along b": 4.8, "at 7° from the normal to the ab plane": 8.7, "at 7° from a": "over 50"}, "hole_density_of_states_mass_mₑ": 12, "effective_density_of_valence_states_at_300_K_per_cm3": 1.1e+21, "valence_top_at": "Γ", "distance_to_the_next_valence_band_eV": 0.0}, "ground_state": {"method": "r²SCAN", "program": "dft", "energy_above_hull_meV_per_atom": 0, "magnetic_order": "none"}, "notes_on_the_results": {"notes": ["Holes, whose edge lies at Γ: 4.81 mₑ along b, 8.65 at 7° from the normal to the ab plane and 74 at 7° from a, with a harmonic mean of 8.90. Their density-of-states mass, with all bands and valleys, is 12.2 mₑ. At the edge's own wavevector, the next band lies 0.17 eV lower. Among the states within 0.1 eV of the edge, that vertical distance falls to zero."]}, "run_times": {"this_property": ["r²SCAN single point with band energies, 6 runs (32 atoms, 24 k-points): from 19 s (bands at 44 k-points) to 71 s (bands at 320 k-points) on 16 vCPUs (Intel Xeon), summing to 3.7 min.", "BoltzTraP2, band interpolation and Boltzmann transport (32 atoms, 8 bands, 556 irreducible k-points): 25 s on 4 vCPUs (AMD EPYC).", "Together these used 61 vCPU-minutes."]}}